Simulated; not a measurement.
{"formula": "Li3SnSiO4(BO3)", "space_group": "P2_1/m", "property": "effective masses", "method": {"name": "r²SCAN without spin–orbit coupling or phonons, as the bare bands' conductivity masses, averaged over each edge's carriers at 300 K", "program": "The DFT code and BoltzTraP2 26.3.1", "known_error": "We have no test on bands as narrow as its holes', whose masses depend strongly on the functional, and whose real carriers often hop as small polarons, while in our tests the electrons' masses of 12 semiconductors were 8% off HSE06's."}, "notes": ["A carrier's mass is the harmonic mean over directions.", "The distance to the next band is the least at one k-point, among the states within 0.1 eV of the edge.", "Coordinates of k are in the reciprocal axes of the conventional cell.", "The remaining notes are on the crystal's structure and ground state.", "The gap in r²SCAN is typically 20 to 30% too narrow, by our tests."], "values": {"electron_mass_mₑ": 0.58, "electron_masses_by_direction_mₑ": {"along b": 0.48, "at 7° from [10−1]": 0.62, "at 23° from the normal to the bc plane": 0.66}, "electron_density_of_states_mass_mₑ": 0.57, "effective_density_of_conduction_states_at_300_K_per_cm3": 1.1e+19, "conduction_bottom_at": "Γ", "distance_to_the_next_conduction_band_eV": 1.18, "hole_mass_mₑ": 8.8, "hole_masses_by_direction_mₑ": {"at 7° from the normal to the ab plane": 4.4, "at 7° from a": 12, "along b": 36}, "hole_density_of_states_mass_mₑ": 17, "effective_density_of_valence_states_at_300_K_per_cm3": 1.8e+21, "valence_top_at": "near k = (0.2, 0.34, −0.2)", "distance_to_the_next_valence_band_eV": 0.0}, "structure": {"cell": {"a": 5.112, "b": 6.495, "c": 8.403, "beta": 96.23}, "sites": [["Li", "2e", 0.2184, 0.25, 0.0993], ["Li", "4f", 0.2736, 0.5162, 0.7515], ["Sn", "2e", 0.7925, 0.25, 0.68], ["Si", "2e", 0.2625, 0.25, 0.4197], ["B", "2e", 0.6839, 0.25, 0.9678], ["O", "2e", 0.1434, 0.25, 0.5896], ["O", "2e", 0.4977, 0.25, 0.8306], ["O", "2e", 0.5836, 0.25, 0.4588], ["O", "2e", 0.6097, 0.25, 0.1162], ["O", "2e", 0.9407, 0.25, 0.9272], ["O", "4f", 0.1622, 0.0597, 0.3027]], "relaxed_in": "r²SCAN", "starting_structure": "a calculated one from the Alexandria database"}, "ground_state": {"method": "r²SCAN", "program": "dft", "energy_above_hull_meV_per_atom": 69, "magnetic_order": "none"}, "run_times": {"this_property": ["r²SCAN single point with band energies, 5 runs (26 atoms, 36 k-points): from 9 s (bands at 65 k-points) to 49 s (bands at 320 k-points) on 16 vCPUs (Intel Xeon), summing to 2.4 min.", "r²SCAN single point with band energies (26 atoms, 36 k-points, bands at 1 k-point): 14 s on 4 vCPUs (Intel Xeon).", "BoltzTraP2, band interpolation and Boltzmann transport (26 atoms, 8 bands, 462 irreducible k-points): 8 s on 4 vCPUs (AMD EPYC).", "Together these used 40 vCPU-minutes."]}}